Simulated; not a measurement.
{"formula": "CdSnSbP", "space_group": "I2_12_12_1", "property": "Seebeck coefficient against doping and temperature", "of": {"carriers": "holes"}, "method": {"name": "Boltzmann equation at a constant relaxation time, on HSE06's bands with spin–orbit coupling, as our own script fitted them to its levels and r²SCAN's", "program": "The DFT code and BoltzTraP2 26.3.1", "known_error": "In our tests on five undoped semimetals at 300 K, it had the wrong sign in two, and missed the measured coefficients by 8 to 79 μV/K, while it gave another, Fe₂VAl, a false gap of about 1 eV. In later tests with the DFT code on ScAs and WSi₂, whose bands overlap by over 1 eV, it had the right signs, and missed their small coefficients by up to 7 μV/K. In our tests on 16 doped crystals with gaps under 1 eV in r²SCAN, it missed 66 measured coefficients by 20 μV/K in the median, and nine in ten by under 70."}, "notes": ["BoltzTraP2 interpolated the bands from 116 k-points that symmetry leaves distinct, and misses further points near the edges by about 3 meV.", "The undoped values hang on the gap, and the coefficient above all on the assumption that electrons and holes have the same relaxation time. At 300 K they hold only for a perfect crystal, since a real one's defects can outnumber so few carriers.", "Each mass is that of one parabolic band with as many holes and the same conductivity or Seebeck coefficient. Those are of the holes alone, and count the undoped crystal's own among them.", "The values without an axis are for grains of all orientations side by side.", "While one sign of carrier conducts, the coefficient depends on how the relaxation time changes with energy, and not on its length. The second set of values has scattering in proportion to the density of states, which in doped crystals missed measurements by more, nearly always falling short, and sometimes had the wrong sign.", "Doping only moves the Fermi level in the static crystal's bands, which is crude at 10²¹ per cm³. Phonon drag and polarons are left out, and whether the crystal can be so doped or so heated isn't calculated."], "caution": "Some of these results are doubtful; see the notes after them.", "structure": {"cell": {"a": 6.127, "b": 6.263, "c": 12.296}, "sites": [["Cd", "4c", 0, 0.25, 0.1033], ["Sn", "4c", 0, 0.25, 0.6174], ["Sb", "4a", 0.2354, 0, 0.25], ["P", "4b", 0.25, 0.516, 0]], "relaxed_in": "r²SCAN+rVV10", "starting_structure": "a calculated one from the Open Quantum Materials Database"}, "values": {"net_doping_per_cm3": [1e+18, 1e+19, 1e+20, 1e+21], "seebeck_coefficient_microvolt_per_K": {"300 K": [331, 179, 86, 31], "600 K": [272, 303, 156, 66], "900 K": [-65, 305, 214, 98]}, "seebeck_coefficient_with_scattering_by_density_of_states_microvolt_per_K": {"300 K": [203, 61, 33, -6], "600 K": [-258, 116, 65, -3], "900 K": [-180, -170, 76, 10]}, "seebeck_coefficient_by_axis_microvolt_per_K": {"a": {"300 K": [312, 166, 85, 29], "600 K": [271, 296, 156, 66], "900 K": [-59, 304, 214, 101]}, "b": {"300 K": [334, 184, 88, 34], "600 K": [290, 310, 160, 70], "900 K": [-46, 319, 220, 103]}, "c": {"300 K": [358, 188, 83, 29], "600 K": [252, 305, 151, 60], "900 K": [-90, 290, 206, 88]}}, "conductivity_over_relaxation_time_1e18_per_ohm_m_s": {"300 K": [0.1, 0.83, 6.2, 44], "600 K": [0.097, 0.68, 5.9, 42], "900 K": [0.43, 0.67, 5.4, 40]}, "conductivity_over_relaxation_time_by_axis_1e18_per_ohm_m_s": {"a": {"300 K": [0.13, 0.95, 6.5, 47], "600 K": [0.11, 0.76, 6.3, 45], "900 K": [0.46, 0.72, 5.8, 43]}, "b": {"300 K": [0.099, 0.8, 6.4, 49], "600 K": [0.096, 0.69, 6.1, 47], "900 K": [0.41, 0.69, 5.7, 45]}, "c": {"300 K": [0.08, 0.73, 5.6, 36], "600 K": [0.088, 0.6, 5.2, 34], "900 K": [0.42, 0.59, 4.7, 32]}}, "undoped_seebeck_coefficient_microvolt_per_K": {"300 K": -344, "600 K": -188, "900 K": -132}, "undoped_seebeck_coefficient_with_scattering_by_density_of_states_microvolt_per_K": {"300 K": -478, "600 K": -239, "900 K": -160}, "undoped_seebeck_coefficient_by_axis_microvolt_per_K": {"a": {"300 K": -317, "600 K": -182, "900 K": -127}, "b": {"300 K": -335, "600 K": -178, "900 K": -120}, "c": {"300 K": -385, "600 K": -205, "900 K": -150}}, "undoped_conductivity_over_relaxation_time_1e18_per_ohm_m_s": {"300 K": 0.0024, "600 K": 0.11, "900 K": 0.5}, "undoped_conductivity_over_relaxation_time_by_axis_1e18_per_ohm_m_s": {"a": {"300 K": 0.0027, "600 K": 0.12, "900 K": 0.54}, "b": {"300 K": 0.0022, "600 K": 0.11, "900 K": 0.48}, "c": {"300 K": 0.0023, "600 K": 0.11, "900 K": 0.5}}, "undoped_carriers_of_each_sign_per_cm3": {"300 K": 3600000000000000.0, "600 K": 2.3e+17, "900 K": 1.4e+18}, "fermi_level_below_the_valence_band_top_eV": {"300 K": [-0.02, 0.05, 0.17, 0.46], "600 K": [-0.14, -0.02, 0.14, 0.44], "900 K": [-0.23, -0.1, 0.1, 0.41]}, "conductivity_mass_in_electron_masses": {"300 K": [0.28, 0.34, 0.45, 0.65], "600 K": [0.4, 0.41, 0.48, 0.67], "900 K": [0.47, 0.48, 0.52, 0.7]}, "seebeck_mass_in_electron_masses": {"300 K": [0.28, 0.37, 0.65, 1.0], "600 K": [0.5, 0.54, 0.7, 1.1], "900 K": [0.67, 0.68, 0.78, 1.2]}, "highest_power_factor_over_relaxation_time_1e10_W_per_m_K2_s": {"300 K": 4.7, "600 K": 18, "900 K": 39}, "doping_at_that_power_factor_per_cm3": {"300 K": 3e+20, "600 K": 1e+21, "900 K": 1e+21}, "seebeck_coefficient_at_that_power_factor_microvolt_per_K": {"300 K": 57, "600 K": 66, "900 K": 98}, "with_a_coefficient_of_at_least_100_microvolt_per_K": {"highest_power_factor_over_relaxation_time_1e10_W_per_m_K2_s": {"300 K": 4.4, "600 K": 17, "900 K": 38}, "doping_at_that_power_factor_per_cm3": {"300 K": 7e+19, "600 K": 3e+20, "900 K": 9e+20}, "seebeck_coefficient_at_that_power_factor_microvolt_per_K": {"300 K": 100, "600 K": 100, "900 K": 101}}, "gap_of_these_bands_eV": 0.28}, "ground_state": {"method": "r²SCAN+rVV10", "program": "dft", "energy_above_hull_meV_per_atom": 44, "magnetic_order": "none"}, "notes_on_the_results": {"notes": ["The bands are r²SCAN's, corrected by a fit to HSE06's own levels at 70 k-points. Near the edges the fit misses a point that is left out of it by about 28 meV, on average.", "The bands have a gap of 0.28 eV, against a gap of 0.01 eV in r²SCAN with spin–orbit coupling. HSE06 was made self-consistent on a thin k-mesh, which can widen a narrow gap by about 0.05 eV.", "Within 0.3 eV of their top, the valence bands have maxima at Γ (one valley) and at Γ (one valley, 0.11 eV lower).", "The undoped crystal's own electrons and holes change the coefficient by 10 μV/K or more up to 10¹⁸ per cm³ at 600 K and up to 10¹⁹ at 900 K, and the second set's often at heavier doping and lower temperature too. Those values, of which some even have their sign reversed, hang on the gap, and on giving electrons and holes the same relaxation time.", "The highest power factor is sought among the dopings of 10¹⁷ to 10²¹ per cm³ that give the coefficient the carriers' own sign, and leave the Fermi level within 0.5 eV of the gap. At 600 and 900 K it is still rising at one of those limits. At 300, 600 and 900 K its coefficient is under 100 μV/K in size, so the carriers' own conduction of heat would leave a poor thermoelectric.", "The remaining notes are on the crystal's structure and ground state.", "In r²SCAN+rVV10, a gap as narrow as this crystal's is often half the real one, or less."]}, "run_times": {"this_property": ["r²SCAN single point, 2 runs (8 atoms): 5 s (36 k-points) and 18 s (180 k-points) on 4 vCPUs (AMD EPYC).", "r²SCAN single point with band energies, 3 runs (8 atoms, 96 k-points): from 7 s (bands at 4 k-points) to 32 s (bands at 95 k-points) on 4 vCPUs (AMD EPYC), summing to 49 s.", "r²SCAN+SOC single point with band energies, 6 runs (8 atoms, 75 k-points): from 11 s (bands at 6 k-points) to 28 s (bands at 70 k-points) on 16 vCPUs (AMD EPYC), summing to 1.7 min.", "Gaussian-process model of a hybrid's correction to the bands, 5 runs: 1 to 2 s each on 4 vCPUs (AMD EPYC), summing to 9 s.", "HSE06+SOC single point with band energies, 4 runs (8 atoms, 16 k-points, light settings): from 1.9 min to 2.4 min (both of those: bands at 15 k-points) on 16 vCPUs (AMD EPYC), summing to 8.5 min.", "BoltzTraP2, band interpolation and Boltzmann transport (8 atoms, 10 bands, 116 irreducible k-points): 15 s on 4 vCPUs (AMD EPYC).", "BoltzTraP2, band interpolation and search for valleys (8 atoms, 10 bands, 116 irreducible k-points): 12 s on 4 vCPUs (AMD EPYC).", "Together these used 2.8 vCPU-hours."]}}